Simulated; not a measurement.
{"formula": "CsCaBi", "space_group": "P4/nmm", "property": "spin–orbit splittings at the band edges", "method": {"name": "r²SCAN with spin–orbit coupling", "program": "dft", "known_error": "In our tests on 11 semiconductors with no atom heavier than tellurium, r²SCAN's split-off energies were typically 5% under the measured ones (in Carrier and Wei, arXiv:cond-mat/0403409), while its gaps are usually too narrow, and its spin splittings have had only one test against measurement (Sakano et al., arXiv:1205.3005)."}, "notes": ["The bands, and so the gap, were made self-consistent with spin–orbit coupling, with no atom moved.", "The crystal has an inversion, which with time reversal keeps every level twofold, so no band's spins are split.", "The remaining notes are on the crystal's structure and ground state.", "Without spin–orbit coupling, the gap in r²SCAN+rVV10 of a compound of Pb, Bi or Po can be far wider than the real one, as it is in PbTe and Bi₂Te₃.", "With spin–orbit coupling a gap in r²SCAN+rVV10 is usually too narrow, so it needn't be nearer the real one than the gap without."], "structure": {"origin_choice": 2, "cell": {"a": 5.478, "c": 8.882}, "sites": [["Cs", "2c", 0.25, 0.25, 0.3652], ["Ca", "2a", 0.75, 0.25, 0], ["Bi", "2c", 0.25, 0.25, 0.809]], "relaxed_in": "r²SCAN+rVV10", "starting_structure": "a calculated one, made by putting other elements into a structure from the Materials Project or the Crystallography Open Database and relaxing it with the learned potential PET-OMat"}, "values": {"r²SCAN_gap_without_the_coupling_eV": 1.62, "r²SCAN_gap_with_the_coupling_eV": 1.27, "valence_top_at": "Z", "conduction_bottom_at": "Γ", "valence_spin_splitting_meV": 0, "valence_spin_splitting_coefficient_α_eV_Å": 0, "conduction_spin_splitting_meV": 0, "conduction_spin_splitting_coefficient_α_eV_Å": 0}, "ground_state": {"method": "r²SCAN+rVV10", "program": "dft", "energy_above_hull_meV_per_atom": 0, "magnetic_order": "none"}, "notes_on_the_results": {"notes": ["Without the coupling, neither edge is a threefold level that lies clear of the other bands, so no split-off energy is given."]}, "run_times": {"this_property": ["r²SCAN single point, 2 runs (6 atoms): 6 s (150 k-points) and 10 s (36 k-points) on 4 vCPUs (Intel Xeon).", "r²SCAN single point with band energies, 3 runs (6 atoms, 36 k-points): from 9 s (bands at 44 k-points) to 15 s (bands at 16 k-points) on 4 vCPUs (Intel Xeon), summing to 35 s.", "r²SCAN+SOC single point with band energies (6 atoms, 36 k-points, with a search for the band edges over many further k-points): 7 s on 16 vCPUs (Intel Xeon).", "Together these used 5.3 vCPU-minutes."]}}